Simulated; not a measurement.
{"formula": "Ta2WRu", "space_group": "Fm-3m", "property": "orbital make-up of the electronic states", "method": {"name": "r²SCAN, with Löwdin's projections of the states", "program": "our DFT code", "known_error": "In our tests on 61 crystals, our DFT code and VASP agreed within 0.05 eV on a centre and 1 point on a share nine times in ten, but another choice of orbitals often changes a share by 10 to 60% of itself, and typically moves a centre by 0.1 eV, or by 0.3 for an early metal's d and 0.7 for a metal's p."}, "notes": ["Our DFT code projects the states on free atoms' orbitals, made orthogonal by Löwdin's method, and our own script averages over energy, so counts and shares are approximate.", "A shell's centre is the mean energy of the middle 80% of its filled states, over all its element's atoms, and its marks are the means around their 10% and 90% points. Its count includes its share of the bonds, so a formally empty shell has one too.", "Energies are from the Fermi level, and states are counted down to −12 eV, or −17 for Ta 5d and W 5d. A shell may have gaps between its marks, so its centre is a mean and needn't be a level. Weight in a distant band can pull a mark far out, and the centre too.", "Densities of states are of both spins, and are converged to about 5%, except beside narrow peaks and in dips. Those at the Fermi level are averaged over about 0.1 eV, so beside a steep edge they take in its tail.", "The rest of the states lies in shells that aren't named, such as most elements' outer s, or in no orbital, as between the atoms. Most metals' empty p shells aren't projected on, so their neighbours' counts and shares take in part of that weight.", "These states are calculated without spin–orbit coupling, which would split Ta 5d and W 5d."], "structure": {"cell": {"a": 6.378}, "sites": [["Ta", "8c", 0.25, 0.25, 0.25], ["W", "4a", 0, 0, 0], ["Ru", "4b", 0.5, 0.5, 0.5]], "relaxed_in": "r²SCAN", "starting_structure": "a calculated one from the Materials Project"}, "values": {"filled_shells": {"Ta 5d": {"electrons_per_atom": 3.8, "centre_eV": -3.08, "lower_mark_eV": -5.2, "upper_mark_eV": -1.3}, "W 5d": {"electrons_per_atom": 5.2, "centre_eV": -2.51, "lower_mark_eV": -4.9, "upper_mark_eV": -0.9}, "Ru 4d": {"electrons_per_atom": 7.2, "centre_eV": -3.39, "lower_mark_eV": -5.1, "upper_mark_eV": -1.4}}, "states_at_the_fermi_level_per_eV_per_atom": 0.25, "mean_states_per_eV_per_atom_in_ranges_from_the_fermi_level": {"−1.5 to 0 eV": 0.59, "−0.3 to 0 eV": 0.14, "0 to 0.3 eV": 0.43, "0 to 1.5 eV": 0.93}, "shares_at_the_fermi_level_percent": {"Ta 5d": 33, "W 5d": 25, "Ru 4d": 15, "the rest": 28}, "states_at_the_fermi_level_per_eV_per_atom_of_its_element": {"Ta 5d": 0.16, "W 5d": 0.24, "Ru 4d": 0.14}}, "ground_state": {"method": "r²SCAN", "program": "our DFT code", "energy_above_hull_meV_per_atom": 0, "magnetic_order": "none"}, "notes_on_the_results": {"notes": ["Within 1.5 eV of the Fermi level the density of states, per eV and atom and averaged over about 0.1 eV, is highest (1.61) at +1.30 eV. Within 1.5 eV of the Fermi level it is lowest (0.12) at −0.25 eV."]}, "run_times": {"this_property": ["Our DFT code, r²SCAN single point with density of states (4 atoms, 10×10×10 k-mesh, 18×18×18 k-mesh for the density of states): 14 s on 4 vCPUs (AMD EPYC)."]}}